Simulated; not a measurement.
{"formula": "Ta2VMn3", "space_group": "P6_3/mmc", "property": "magnetic ground state among collinear orders", "method": {"name": "r²SCAN", "program": "dft", "known_error": "On metals of V to Ni other than oxides and halides in our tests, it told rightly whether a magnet has a net moment or is an antiferromagnet in 82 of 96, made strong magnets' net moments 14% too large on average, and gave moments to 13 of 22 that have no magnetic order. Its competing phases and elements may have used any of our builds. Put on one zero, their energies agreed within 0.13 meV per atom in nine of ten, but about one magnetic run in fifty ended in another state."}, "notes": ["The moments are spins alone, and a site's is that within a sphere whose radius is about 0.4 of its atom's shortest bond.", "The values with spin–orbit coupling rest on a further run, with no atom moved and the spins started along c. All the others leave it out.", "Plain r²SCAN's moments in the antiferromagnetic metals that we tested were about right where the measured ones are large, but 1 to 2 μB too high where those are about 2 μB or less. Plain r²SCAN also gives moments, small or large, to many metals that have no magnetic order."], "caution": "Some of these results are doubtful; see the notes after them.", "structure": {"cell": {"a": 4.966, "c": 7.996}, "sites": [["Ta", "4f", "1/3", "2/3", 0.0664], ["V", "2a", 0, 0, 0], ["Mn", "6h", 0.8282, 0.6564, 0.25]], "relaxed_in": "r²SCAN", "starting_structure": "a calculated one from the Open Quantum Materials Database"}, "values": {"magnetic_order": "antiferromagnetic", "kind_of_order_is_decided_in_this_method": true, "net_moment_μB_per_formula_unit": 0.0, "site_moments_μB": {"Ta": [0.15, -0.15], "V": [1.09, -1.09], "Mn": [2.41, -2.41]}, "with_spin_orbit": {"sizes_of_spin_moments_μB": {"V": 1.09, "Mn": 2.41}}, "without_it_on_the_same_k_points": {"sizes_of_spin_moments_μB": {"V": 1.09, "Mn": 2.41}}, "list_of_orders": [{"order": "the ground state's order (spins opposed in all of the Mn–V pairs at 2.44 Å, 2/3 of the Mn–Mn pairs at 2.45 Å and none at 4.17 Å)", "energy_meV_per_magnetic_atom": -7.5}, {"order": "Mn opposed to V (spins opposed in all of the Mn–V pairs at 2.44 Å, none of the Mn–Mn pairs at 2.45 Å and none at 4.17 Å)", "energy_meV_per_magnetic_atom": 0}, {"order": "spins opposed in none of the Mn–Mn pairs at 2.45 Å and all at 4.17 Å (no moment on V and 1.9 μB on Mn)", "energy_meV_per_magnetic_atom": 26}]}, "ground_state": {"method": "r²SCAN", "program": "dft", "energy_above_hull_meV_per_atom": 21}, "notes_on_the_results": {"notes": ["By their coarse meshes of k-points, the list's energies can be several meV off.", "Spins are opposed in 2/3 of the Mn–Mn pairs at 2.41 Å and in all of the Mn–V pairs at 2.49 Å.", "This is the lowest state found from 32 collinear starts. The list's distances and energies, per V or Mn atom, are from rougher runs with fewer k-points, on the structure relaxed from parallel spins. With the two compared states relaxed and with the full k-points, this state lies 30 meV per V or Mn atom below the state that parallel spins led to. Some spins of a parallel start turned over by themselves, so there is no relaxed parallel state to compare with. The list leaves out further states, from +39 up.", "In its magnetic order, a distortion strains the crystal by up to 1.1% and shifts atoms by up to 0.04 Å, which is averaged out in the structure that is given."]}}